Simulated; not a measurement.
{"formula": "Ca2Pd5SnGe2", "space_group": "P4/mbm", "property": "orbital make-up of the electronic states", "method": {"name": "r²SCAN, with Löwdin's projections of the states", "program": "our DFT code", "known_error": "In our tests on 61 crystals, our DFT code and VASP agreed within 0.05 eV on a centre and 1 point on a share nine times in ten, but another choice of orbitals often changes a share by 10 to 60% of itself, and typically moves a centre by 0.1 eV, or by 0.3 for an early metal's d and 0.7 for a metal's p."}, "notes": ["Our DFT code projects the states on free atoms' orbitals, made orthogonal by Löwdin's method, and our own script averages over energy, so counts and shares are approximate.", "A shell's centre is the mean energy of the middle 80% of its filled states, over all its element's atoms, and its marks are the means around their 10% and 90% points. Its count includes its share of the bonds, so a formally empty shell has one too.", "Energies are from the Fermi level, and states are counted down to −12 eV, or −17 for Sn 5s, Sn 5p, Ge 4s and Ge 4p. A shell may have gaps between its marks, so its centre is a mean and needn't be a level. Weight in a distant band can pull a mark far out, and the centre too.", "Densities of states are of both spins, and are converged to about 5%, except beside narrow peaks and in dips. Those at the Fermi level are averaged over about 0.1 eV, so beside a steep edge they take in its tail.", "The rest of the states lies in shells that aren't named, such as most elements' outer s, or in no orbital, as between the atoms. Most metals' empty p shells aren't projected on, so their neighbours' counts and shares take in part of that weight.", "The empty d shell of Ca is projected on for the shares, and not for the counts.", "The d shell of Ca is wide enough to take in part of the neighbours' states, so its weight at the Fermi level can be too high.", "These states are calculated without spin–orbit coupling, which would split Sn 5p."], "values": {"filled_shells": {"Pd 4d": {"electrons_per_atom": 9.4, "centre_eV": -3.46, "lower_mark_eV": -5.0, "upper_mark_eV": -2.1}, "Sn 5s": {"electrons_per_atom": 1.4, "centre_eV": -8.09, "lower_mark_eV": -9.3, "upper_mark_eV": -2.7}, "Sn 5p": {"electrons_per_atom": 2.8, "centre_eV": -3.46, "lower_mark_eV": -5.9, "upper_mark_eV": -0.9}, "Ge 4s": {"electrons_per_atom": 1.5, "centre_eV": -9.36, "lower_mark_eV": -10.7, "upper_mark_eV": -2.8}, "Ge 4p": {"electrons_per_atom": 3.1, "centre_eV": -3.67, "lower_mark_eV": -5.8, "upper_mark_eV": -0.6}}, "states_at_the_fermi_level_per_eV_per_atom": 0.42, "mean_states_per_eV_per_atom_in_ranges_from_the_fermi_level": {"−1.5 to 0 eV": 0.37, "−0.3 to 0 eV": 0.38, "0 to 0.3 eV": 0.43, "0 to 1.5 eV": 0.48}, "shares_at_the_fermi_level_percent": {"Pd 4d": 25, "Ge 4p": 21, "Ca 3d": 12, "Sn 5p": 7, "Ge 4s": 4, "Sn 5s": 3, "the rest": 29}, "states_at_the_fermi_level_per_eV_per_atom_of_its_element": {"Ca 3d": 0.24, "Pd 4d": 0.2, "Sn 5s": 0.13, "Sn 5p": 0.28, "Ge 4s": 0.091, "Ge 4p": 0.43}}, "structure": {"cell": {"a": 10.254, "c": 3.51}, "sites": [["Ca", "4g", 0.1744, 0.6744, 0], ["Pd", "2c", 0, 0.5, 0.5], ["Pd", "8j", 0.0615, 0.2052, 0.5], ["Sn", "2a", 0, 0, 0], ["Ge", "4g", 0.375, 0.875, 0]], "relaxed_in": "r²SCAN", "starting_structure": "a calculated one from the Alexandria database"}, "ground_state": {"method": "r²SCAN", "program": "our DFT code", "energy_above_hull_meV_per_atom": 80, "magnetic_order": "none"}, "notes_on_the_results": {"notes": ["Within 1.5 eV of the Fermi level the density of states, per eV and atom and averaged over about 0.1 eV, is highest (0.62) at +1.15 eV. Within 1.5 eV of the Fermi level it is lowest (0.30) at −1.15 eV."]}, "run_times": {"this_property": ["Our DFT code, r²SCAN single point with density of states, 2 runs (20 atoms, 160 k-points, 931-point k-mesh for the density of states): 36 s to 1.7 min each on 16 vCPUs.", "Of these, the runs added for the analysis of the shells (methods run: r²SCAN) used 27 vCPU-minutes.", "Of these, the runs added for the analysis of the Fermi level (methods run: r²SCAN) used 9.6 vCPU-minutes.", "A calculation may also rest on runs that weren't added for it."]}}